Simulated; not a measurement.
{"formula": "WB", "space_group": "I4_1/amd", "property": "Seebeck coefficient against doping and temperature", "of": {"carriers": "holes"}, "method": {"name": "Boltzmann equation at a constant relaxation time, on HSE06's bands with spin–orbit coupling, as our own script fitted them to its levels and r²SCAN's", "program": "The DFT code and BoltzTraP2 26.3.1", "known_error": "In our tests on five undoped semimetals at 300 K, it had the wrong sign in two, and missed the measured coefficients by 8 to 79 μV/K, while it gave another, Fe₂VAl, a false gap of about 1 eV. In later tests with the DFT code on ScAs and WSi₂, whose bands overlap by over 1 eV, it had the right signs, and missed their small coefficients by up to 7 μV/K. Our only test on a doped crystal whose bands overlap by over 0.1 eV in r²SCAN was Cu₃SbSe₄, which is really a semiconductor, and there it missed measured coefficients by up to 370 μV/K."}, "notes": ["Each mass is that of one parabolic band with as many holes and the same conductivity or Seebeck coefficient. Those are of the holes alone, and count the undoped crystal's own among them. The Seebeck mass is null where no such band was found.", "The values without an axis are for grains of all orientations side by side.", "While one sign of carrier conducts, the coefficient depends on how the relaxation time changes with energy, and not on its length. The second set of values has scattering in proportion to the density of states, which in doped crystals missed measurements by more, nearly always falling short, and sometimes had the wrong sign. Among undoped semimetals it had the measured sign in CoSi, NbP, NbAs, TaAs and ScAs, but on r²SCAN's bands not in Fe₂VAl.", "Doping only moves the Fermi level in the static crystal's bands, which is crude at 10²¹ per cm³. Phonon drag and polarons are left out, and whether the crystal can be so doped or so heated isn't calculated."], "caution": "Some of these results are doubtful; see the notes after them.", "values": {"seebeck_coefficient_microvolt_per_K": null}, "structure": {"origin_choice": 2, "cell": {"a": 3.129, "c": 16.891}, "sites": [["W", "8e", 0, 0.25, 0.0719], ["B", "8e", 0, 0.25, 0.2188]], "relaxed_in": "r²SCAN", "starting_structure": "a measured one from the Crystallography Open Database"}, "ground_state": {"method": "r²SCAN", "program": "dft", "energy_above_hull_meV_per_atom": 0, "magnetic_order": "none"}, "notes_on_the_results": {"notes": ["The interpolation misses further points by about 14 meV, which is more than our check allows. So the figures are only a guide, and aren't counted as this crystal's values.", "The bands are r²SCAN's, corrected by a fit to HSE06's own levels at 57 k-points. Near the edges the fit misses a point that is left out of it by about 7 meV, on average.", "The bands have an overlap of 3.95 eV, against an overlap of 3.44 eV in r²SCAN with spin–orbit coupling. A narrow gap or an overlap can change much with the method, and these results with it.", "Within 0.3 eV of their top, the valence bands have maxima at a point near k = (0.48, 0.48, 0.08) (4 valleys). Here k is in the reciprocal axes of the conventional cell. Valleys with a barrier of under 15 meV between them count as one.", "BoltzTraP2 interpolated the bands from 819 k-points that symmetry leaves distinct, and misses further points in and around the overlap by about 14 meV.", "If the real crystal has a gap, even HSE06 may leave it too narrow or closed, since the structure was relaxed without one, which can move the bonds that set it.", "The undoped crystal's own electrons and holes change the coefficient by 10 μV/K or more up to 10²¹ per cm³ at 300 K, up to 10²¹ at 600 K and up to 10²¹ at 900 K, and the second set's often at heavier doping and lower temperature too. Those values, of which some even have their sign reversed, hang on the overlap, and on giving electrons and holes the same relaxation time.", "The undoped values hang on the overlap, and the coefficient above all on the assumption that electrons and holes have the same relaxation time. At 300, 600 and 900 K the two sets disagree even in its sign, so the bands alone don't settle it.", "No doping that was calculated gives the coefficient the carriers' own sign, so they have no power factor."]}, "run_times": {"this_property": ["r²SCAN+SOC single point with band energies, 11 runs (8 atoms, 675 k-points): from 6 s (bands at 11 k-points) to 15 s (bands at 128 k-points) on 16 vCPUs (AMD EPYC), summing to 2.1 min.", "Gaussian-process model of a hybrid's correction to the bands, 3 runs: 1 s each on 4 vCPUs (Intel Xeon), summing to 3 s.", "HSE06+SOC single point with band energies, 2 runs (8 atoms, 72 k-points, light settings): 4.6 min (bands at 19 k-points) and 5.0 min (bands at 24 k-points) on 16 vCPUs (AMD EPYC).", "BoltzTraP2, band interpolation and Boltzmann transport (8 atoms, 14 bands, 819 irreducible k-points): 48 s on 4 vCPUs (Intel Xeon).", "BoltzTraP2, band interpolation and search for valleys (8 atoms, 14 bands, 819 irreducible k-points): 38 s on 4 vCPUs (Intel Xeon).", "Together these used 3.2 vCPU-hours."]}}